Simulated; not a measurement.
{"formula": "ZnMnO3", "space_group": "C2/m", "property": "electric field gradients and quadrupole couplings", "method": {"name": "r²SCAN+U (U = 1.7 eV on Mn)", "program": "dft", "known_error": "In our tests on 74 crystals, none a known magnet or with a U, 83 quadrupole couplings lay typically 10% from the measured ones, but small ones can be far off, and in four salts with nearly degenerate d orbitals Fe's Mössbauer splittings were mostly 1.6 to 3 times too large."}, "notes": ["The gradients are for atoms at rest. Vzz is the tensor's principal value of largest size. A coupling is the size of eQVzz/h, for the isotope's tabulated quadrupole moment Q (Stone, IAEA, INDC(NDS)-0833, 2021). A site's number counts its element's sites in the structure's order.", "The gradients are those of the magnetic state, whose order, uneven filling of the orbitals or slight distortion can give a site a gradient or an asymmetry that the structure's symmetry forbids. Where it makes a site's atoms differ, the largest is given. An NQR line leaves out the hyperfine field of that order, which would split it.", "The remaining notes are on the crystal's structure and ground state.", "In our tests on oxides, the gap in r²SCAN with a U missed measured ones by 0.5 eV on average, and was about as often too wide as too narrow.", "r²SCAN+U can choose the wrong magnetic order, or give one to a crystal that really has none."], "values": {"sites": {"Zn": {"Vzz_1e21_V_per_m2": 2.57, "asymmetry": 0.66, "isotope": "67Zn", "quadrupole_coupling_size_MHz": 7.59, "highest_NQR_line_MHz": 2.12}, "Mn": {"Vzz_1e21_V_per_m2": -0.64, "asymmetry": 0.63, "Vzz_axis": "along b", "isotope": "55Mn", "quadrupole_coupling_size_MHz": 5.14, "highest_NQR_line_MHz": 1.44}, "O1": {"Vzz_1e21_V_per_m2": -10.2, "asymmetry": 0.13, "isotope": "17O", "quadrupole_coupling_size_MHz": 6.29, "highest_NQR_line_MHz": 1.88}, "O2": {"Vzz_1e21_V_per_m2": -6.04, "asymmetry": 0.32, "isotope": "17O", "quadrupole_coupling_size_MHz": 3.74, "highest_NQR_line_MHz": 1.1}}}, "structure": {"cell": {"a": 4.831, "b": 8.931, "c": 4.918, "beta": 105.41}, "sites": [["Zn", "4g", 0, 0.1464, 0], ["Mn", "4h", 0, 0.3407, 0.5], ["O", "4i", 0.29, 0, 0.2765], ["O", "8j", 0.2439, 0.196, 0.7292]], "relaxed_in": "r²SCAN+U (U = 1.7 eV on Mn)", "starting_structure": "a calculated one from the Alexandria database"}, "ground_state": {"method": "r²SCAN+U", "program": "dft", "energy_above_hull_meV_per_atom": 97, "magnetic_order": "antiferromagnetic"}, "notes_on_the_results": {"notes": ["By Löwdin's projections, Mn's d orbitals hold 4.97 electrons, and dxy + dx²−y² − (dxz + dyz)/2 − dz² is −0.01, with z along the axis of Vzz. These counts move charge from anions to cations, so they compare only between sites with like neighbours, and to about 0.03 electron. A positive imbalance makes Vzz more positive, but uneven p orbitals, which aren't counted, often outweigh it.", "The remaining notes are on the crystal's structure and ground state.", "Another structure of this formula, one from the Materials Project in space group R-3, lies 90 meV per atom below the crystal."]}, "run_times": {"this_property": ["r²SCAN+U single point with electric field gradients (20 atoms, 256 k-points, spin-polarised): 12 s on 16 vCPUs (AMD EPYC).", "r²SCAN+U single point (20 atoms, 256 k-points, spin-polarised): 15 s on 16 vCPUs (AMD EPYC).", "Together these used 7.2 vCPU-minutes."]}}